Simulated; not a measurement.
{"formula": "MgZrPd2Ag2In2", "space_group": "P-4m2", "property": "plasma frequency and Fermi velocity", "method": {"name": "r²SCAN", "program": "The DFT code and BoltzTraP2 26.3.1", "known_error": "In our tests on 28 metals, its plasma frequencies missed the measured ones by 13% in the median and were mostly too high, most of all in the magnets Fe and FeSn, at 1.7 and 2.6 times the measured."}, "notes": ["BoltzTraP2 interpolated the bands from 354 irreducible k-points. The sums over the Fermi surface are at 300 K, without spin–orbit coupling. The plasma frequency is Drude's, unscreened. All electrons are taken to have one mean free path λ, which isn't calculated. Correlations that make electrons heavier are left out."], "structure": {"cell": {"a": 4.722, "c": 6.525}, "sites": [["Mg", "1a", 0, 0, 0], ["Zr", "1c", 0.5, 0.5, 0.5], ["Pd", "2g", 0, 0.5, 0.2648], ["Ag", "2g", 0, 0.5, 0.7627], ["In", "1b", 0.5, 0.5, 0], ["In", "1d", 0, 0, 0.5]], "relaxed_in": "r²SCAN", "starting_structure": "a calculated one from the Open Quantum Materials Database"}, "values": {"plasma_frequency_eV": 4.12, "rms_fermi_velocity_1e5_m_per_s": 5.99, "resistivity_times_mean_free_path_1e-16_ohm_m2": 18.9, "lowest_plasma_frequency_eV": 3.53, "highest_plasma_frequency_eV": 4.38, "resistivity_times_mean_free_path_along_best_axis_1e-16_ohm_m2": 17.2, "resistivity_times_mean_free_path_along_worst_axis_1e-16_ohm_m2": 23.5}, "ground_state": {"method": "r²SCAN", "program": "dft", "energy_above_hull_meV_per_atom": 44, "magnetic_order": "none"}, "notes_on_the_results": {"notes": ["The plasma frequency is 4.38 eV in the ab plane and 3.53 along c, with a root mean square of 4.12. On their own k-mesh, these sums have 0.33 states per eV and atom at the Fermi level.", "The resistivity times λ is 17.2 × 10⁻¹⁶ Ω m² in the ab plane and 23.5 along c, with a harmonic mean of 18.9."]}, "run_times": {"this_property": ["r²SCAN single point with band energies, 2 runs (8 atoms, 294 k-points): 21 s (bands at 60 k-points) and 29 s (bands at 144 k-points) on 4 vCPUs (AMD EPYC).", "r²SCAN single point with band energies, 3 runs (8 atoms, 294 k-points): from 13 s to 22 s (both of those: bands at 320 k-points) on 16 vCPUs (AMD EPYC), summing to 50 s.", "BoltzTraP2, band interpolation and Boltzmann transport, 3 runs (8 atoms, 6 bands): from 8 s (60 irreducible k-points) to 11 s (354 irreducible k-points) on 4 vCPUs (AMD EPYC), summing to 30 s.", "Together these used 19 vCPU-minutes."]}}